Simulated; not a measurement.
{"formula": "Ba8In8O19", "space_group": "Cm", "property": "point defect", "of": {"defect": "O vacancy", "site": ["O", "4b", 0.2162, 0.1133, 0.2605]}, "method": {"name": "HSE06 supercell at one k-point, with the atoms held where r²SCAN left them after a search in PBEsol, and corrected for its size", "program": "VASP 6.6.1, with our DFT code for the band gap and the permittivities, and pydefect 0.10.1 for the correction", "known_error": "Seven anion vacancies' levels were 0.5 eV from measured ones on average."}, "notes": ["The remaining notes are on the crystal's structure and ground state.", "The gap of an oxide of Zn, Cd, In or tetravalent Sn in r²SCAN is often half the real one."], "caution": "Some of these results are doubtful; see the notes after them.", "structure": {"cell": {"a": 8.632, "b": 16.593, "c": 8.498, "beta": 91.66}, "sites": [["Ba", "4b", 0, 0.1372, 0], ["Ba", "4b", -0.0008, 0.36, 0.5024], ["Ba", "4b", 0.0183, 0.3614, 0.9884], ["Ba", "4b", 0.0235, 0.1454, 0.4871], ["In", "2a", 0.2398, 0, 0.7801], ["In", "2a", 0.3007, 0, 0.2261], ["In", "2a", 0.7503, 0, 0.3308], ["In", "2a", 0.8013, 0, 0.6852], ["In", "4b", 0.2585, 0.2526, 0.2419], ["In", "4b", 0.2576, 0.2527, 0.7441], ["O", "2a", 0.0053, 0, 0.8278], ["O", "2a", 0.365, 0, 0.9926], ["O", "2a", 0.5077, 0, 0.3554], ["O", "4b", 0.0074, 0.2412, 0.7469], ["O", "4b", 0.008, 0.2595, 0.2471], ["O", "4b", 0.2162, 0.1133, 0.2605], ["O", "4b", 0.2198, 0.3883, 0.7602], ["O", "4b", 0.2604, 0.2583, 0.4926], ["O", "4b", 0.2619, 0.243, 0.9933], ["O", "4b", 0.275, 0.1144, 0.702], ["O", "4b", 0.2832, 0.39, 0.2181]], "relaxed_in": "r²SCAN", "starting_structure": "a calculated one from the Materials Project"}, "values": {"host_band_gap_eV": 2.51, "stable_charges": [2, 1, 0, -2], "further_charges_may_be_stable": true, "transition_levels": [{"charges": "+2/+1", "above_valence_band_eV": 0.37, "below_conduction_band_eV": 2.14}, {"charges": "+1/0", "above_valence_band_eV": 0.9, "below_conduction_band_eV": 1.61}, {"charges": "0/-2", "above_valence_band_eV": 2.46, "below_conduction_band_eV": 0.05}]}, "ground_state": {"method": "r²SCAN", "program": "our DFT code", "energy_above_hull_meV_per_atom": 15, "magnetic_order": "none"}, "notes_on_the_results": {"notes": ["Charges from +2 to −2 were calculated, in a supercell of 105 atoms whose images lie 12.3 Å apart. There, at one mean-value k-point, away from Γ, VASP relaxed 17 defect structures with PBEsol, and then, with r²SCAN, the best at each charge that the defect held. A relaxation stops, often at its first step in the second functional, once it is predicted to gain under 4 meV more in the first or 8 meV in the second, and that gain is counted. One that runs out of steps may have up to 50 meV left. The size correction (after Kumagai and Oba) uses a static permittivity of 13.6 to 19.7 by axis. Of three sites it is on the one that is lowest at a charge of 0, by 0.26 and 1.12 eV in PBEsol. Its other charges were started only there, and on another site its levels may differ. Of the eleven sites that O has, only three were calculated.", "VASP then ran HSE06 on five of the defect's structures and on the perfect cell, with the atoms held. Those are the states that were stable in r²SCAN or might become so, and the hybrid hasn't tested any other charge. The valence-band top is the perfect cell's highest level, moved by r²SCAN's step from its k-point to the true top, and the gap of 2.5 eV is HSE06's by our DFT code.", "As the Fermi level rises through the gap, the defect's charge goes from +2 to +1, then 0, then −2. (+2/+1) lies 0.37 eV above the valence-band top and 2.14 eV below the conduction-band bottom. (+1/0) lies 0.90 eV above the valence-band top and 1.61 eV below the conduction-band bottom. (0/−2) lies 2.46 eV above the valence-band top and 0.05 eV below the conduction-band bottom. It takes more than one electron at once, but there the charge −1 lies 0.10 eV higher, so near that a negative U isn't shown.", "Counting from the valence-band top, the study from r²SCAN's energies, in the same gap, has (+2/+1) at 0.30 eV; (+1/0) at 0.91 eV; (0/−2) at 2.31 eV.", "At a charge of 0, its 2 nearest In (at first 2.04 to 2.35 Å away) move by up to 0.2 Å outwards and 0.1 Å inwards. At a charge of +1, with one unpaired electron and 55% of the atoms' spin on one In and one O, its 2 nearest In (at first 2.04 to 2.35 Å away) move by up to 0.3 Å outwards. At a charge of −2, its 2 nearest In (at first 2.04 to 2.35 Å away) move by up to 0.2 Å outwards and 0.2 Å inwards. At a charge of +2, its 2 nearest In (at first 2.04 to 2.35 Å away) move about 0.3 Å outwards.", "That near the conduction-band bottom, and at so high a charge, (0/−2) may not lie in the gap at all, given the error of the correction for the cell's size.", "In the study in r²SCAN, the last hole at a charge of +2 is bound hardly more deeply, if at all, than one that traps itself in the perfect crystal, which gains 0.62 eV with its self-interaction avoided. So it may belong or pass to the host, and that charge may not be stable. HSE06 often makes so wide a gap too narrow, by a few tenths of an eV or, in the widest, by over 2 eV, so levels may lie further from one edge or both than is given, and one just inside the true gap may be missed."]}, "run_times": {"this_property": ["Our DFT code, r²SCAN single point (35 atoms, 16 k-points): 36 s on 4 vCPUs (AMD EPYC).", "Our DFT code, HSE06 single point with band energies (35 atoms, 3×3×3 k-mesh, bands at 3 k-points): 5.3 min on 32 vCPUs (AMD EPYC).", "Our DFT code, r²SCAN single point with band energies (35 atoms, 32 k-points, bands at 4 k-points): 23 s on 16 vCPUs (AMD EPYC).", "Our DFT code, r²SCAN DFPT Γ-point phonons, permittivity and Born charges with their ground state (35 atoms, 32 k-points, further k-points of its own for the field's response): 4.5 min on 16 vCPUs (AMD EPYC).", "pydefect, finite-size charge corrections, 20 runs: 2 to 3 s each on 4 vCPUs, summing to 57 s.", "Its runs, timed or not, include those on the perfect crystal, and the semilocal search for the defect's structures."]}}